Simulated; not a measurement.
{"formula": "Ba3ThS7", "space_group": "Imm2", "property": "effective masses", "method": {"name": "r²SCAN+rVV10 without spin–orbit coupling or phonons, as the bare bands' conductivity masses, averaged over each edge's carriers at 300 K", "program": "The DFT code and BoltzTraP2 26.3.1", "known_error": "We have no test on the bands of thorium, whose masses depend strongly on the functional."}, "notes": ["A carrier's mass is the harmonic mean over directions.", "The distance to the next band is the least at one k-point, among the states within 0.1 eV of the edge.", "In reality an actinide's 5f bands are much changed by spin–orbit coupling and by correlation, which are left out, so the figures for any edge that is made of them are only a rough guide.", "Coordinates of k are in the reciprocal axes of the conventional cell.", "The remaining notes are on the crystal's structure and ground state.", "The gap in r²SCAN+rVV10 is typically 20 to 30% too narrow, by our tests."], "caution": "Some of these results are doubtful; see the notes after them.", "values": {"electron_mass_mₑ": 0.58, "electron_masses_by_direction_mₑ": {"along a": 0.23, "along c": 1.1, "along b": 17}, "electron_density_of_states_mass_mₑ": 1.7, "effective_density_of_conduction_states_at_300_K_per_cm3": 5.7e+19, "conduction_bottom_at": "zone-boundary point k = (0.5, 0.5, 0)", "distance_to_the_next_conduction_band_eV": 0.57, "hole_mass_mₑ": 2.2, "hole_masses_by_direction_mₑ": {"along b": 1.4, "along a": 1.7, "along c": 12}, "hole_density_of_states_mass_mₑ": 4.8, "effective_density_of_valence_states_at_300_K_per_cm3": 2.7e+20, "valence_top_at": "zone-boundary point k = (0, 1, 0)", "distance_to_the_next_valence_band_eV": 0.09}, "structure": {"cell": {"a": 5.598, "b": 12.074, "c": 9.168}, "sites": [["Ba", "2a", 0, 0, 0], ["Ba", "4d", 0, 0.2598, 0.2963], ["Th", "2b", 0, 0.5, 0.9119], ["S", "2a", 0, 0, 0.3519], ["S", "4c", 0.3128, 0, 0.7057], ["S", "4d", 0, 0.2688, 0.9522], ["S", "4d", 0, 0.4131, 0.6132]], "relaxed_in": "r²SCAN+rVV10", "starting_structure": "a calculated one, made by putting other elements into a structure from the Materials Project or the Crystallography Open Database and relaxing it with the learned potential PET-OMat"}, "ground_state": {"method": "r²SCAN+rVV10", "program": "dft", "energy_above_hull_meV_per_atom": 0, "magnetic_order": "none"}, "notes_on_the_results": {"notes": ["HSE06 puts the valence top near k = (0.5, 0, 0), so the holes' masses may differ from these."]}, "run_times": {"this_property": ["r²SCAN+rVV10 single point with band energies (11 atoms, 32 k-points, bands at 38 k-points): 10 s on 4 vCPUs (AMD EPYC).", "r²SCAN+rVV10 single point with band energies, 5 runs (11 atoms, 32 k-points): from 9 s (bands at 169 k-points) to 25 s (bands at 320 k-points) on 16 vCPUs, summing to 80 s.", "BoltzTraP2, band interpolation and Boltzmann transport (11 atoms, 5 bands, 668 irreducible k-points): 16 s on 4 vCPUs (Intel Xeon).", "Together these used 23 vCPU-minutes."]}}